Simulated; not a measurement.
{"formula": "CsGeB3O7", "space_group": "Pna2_1", "property": "relaxed structure and ground state", "method": {"name": "BEEF-vdW", "program": "VASP 6.6.1", "in_general": "The crystal is relaxed with density functional theory in VASP, a plane-wave PAW code, using BEEF-vdW, a nonlocal van der Waals functional that was trained on molecules, solids and surfaces, with spin. DFT starts from a learned potential's guess (PET-MAD or PET-OMat) where that lies near the starting structure, and from the starting structure too where the guess goes far. A few collinear magnetic orders are tried wherever a moment survives, and the relaxation keeps the starting symmetry unless such an order lowers it. All this is at 0 K, for perfectly ordered crystals, without zero-point energy, spin–orbit coupling or a Hubbard U. VASP gives the energies, forces and stresses, and our own optimiser moves the atoms and the cell, with the stress corrected for the finite cutoff."}, "values": {"volume_Å3_per_atom": 14.67, "density_g_per_cm3": 3.3, "formation_energy_eV_per_atom": -2.23, "band_gap_eV": 4.6, "least_direct_gap_eV": 4.6, "magnetic_order": "none"}, "structure": {"cell": {"a": 9.729, "b": 10.187, "c": 7.103}, "sites": [["Cs", "4a", 0.0061, 0.1748, 0], ["Ge", "4a", 0.2249, 0.3878, 0.4891], ["B", "4a", 0.0475, 0.7137, 0.9572], ["B", "4a", 0.1567, 0.5625, 0.192], ["B", "4a", 0.1754, 0.5094, 0.8619], ["O", "4a", 0.0818, 0.6708, 0.1503], ["O", "4a", 0.0984, 0.6151, 0.8154], ["O", "4a", 0.1084, 0.8442, 0.9179], ["O", "4a", 0.1026, 0.2669, 0.4361], ["O", "4a", 0.19, 0.5427, 0.379], ["O", "4a", 0.2023, 0.4771, 0.0519], ["O", "4a", 0.2351, 0.4232, 0.7363]], "relaxed_in": "BEEF-vdW", "starting_structure": "a measured one from the Crystallography Open Database", "before_relaxation": {"space_group": "Pna2_1", "cell": {"a": 9.542, "b": 9.823, "c": 7.009}, "sites": [["Cs", "4a", 0.0035, 0.173, 0], ["Ge", "4a", 0.2301, 0.3904, 0.4883], ["B", "4a", 0.0394, 0.7178, 0.9548], ["B", "4a", 0.1524, 0.5646, 0.1914], ["B", "4a", 0.1749, 0.5109, 0.8611], ["O", "4a", 0.0742, 0.6744, 0.1482], ["O", "4a", 0.0919, 0.6163, 0.8131], ["O", "4a", 0.1014, 0.8522, 0.9145], ["O", "4a", 0.1125, 0.2635, 0.432], ["O", "4a", 0.1875, 0.5469, 0.3796], ["O", "4a", 0.2008, 0.4781, 0.0514], ["O", "4a", 0.2386, 0.4247, 0.7342]]}}, "measured": ["Measured at an unlisted temperature: a = 9.542 Å, b = 9.823 Å and c = 7.009 Å (Kong et al., Inorganic Chemistry, 2008; COD 4306484). The relaxed volume is 7.2% larger. In the measured cell, the relaxed fractional coordinates put every atom within 0.11 Å of its measured place."], "notes_on_the_results": {"notes": ["Relaxed CsGeB₃O₇: space group Pna2_1, 48 atoms in the primitive cell, 14.67 Å³ per atom, 3.30 g/cm³", "Neighbours: Cs has 12 O at 3.06 to 3.97 Å and 1 Ge at 3.92 Å [2 more O at 4.22 to 4.29 Å]. Ge has 4 O at 1.75 to 1.80 Å [GeO₄ tetrahedron, angles 105 to 113°]. B1 has 4 O (3 at 1.48 and 1 at 1.51 Å). B2 and B3 have 3 O at 1.35 to 1.41 Å. O1 and O2 have 2 B at 1.35 to 1.51 Å (123 to 124° apart) and 1 Cs at 3.06 to 3.26 Å. O3 has 1 B at 1.48 Å, 1 Ge at 1.76 Å (B–O–Ge 123°) and 2 Cs at 3.18 and 3.56 Å. O4 has 1 B at 1.48 Å, 1 Ge at 1.75 Å (B–O–Ge 124°) and 1 Cs at 3.37 Å. O5 has 1 B at 1.38 Å, 1 Ge at 1.79 Å (B–O–Ge 126°) and 2 Cs at 3.36 and 3.56 Å. O6 has 2 B at 1.39 and 1.41 Å (119° apart) and 2 Cs at 3.36 and 3.64 Å. O7 has 1 B at 1.38 Å, 1 Ge at 1.80 Å (B–O–Ge 137°) and 3 Cs (1 at 3.39, 1 at 3.86 and 1 at 3.97 Å). The shortest Cs–B distance is 3.48 Å.", "Formation energy: −2.230 eV per atom, from bcc Cs (space group Im-3m), Ge (space group Fd-3m), α-rhombohedral B (space group R-3m) and O₂ molecules.", "Magnetism: no moments survive from a start with parallel spins.", "Band gap (BEEF-vdW): 4.60 eV, direct, at Γ."]}, "run_times": {"this_calculation": ["The learned potential PET-MAD, first guess at the structure, which DFT may not use (48 atoms): 22 s on 4 vCPUs (AMD EPYC).", "VASP, BEEF-vdW single point, 2 runs (48 atoms): 3.1 min (12 k-points, spin-polarised, light settings) and 7.8 min (45 k-points) on 32 vCPUs.", "The learned potential PET-OMat, finite-difference Hessian to precondition DFT's relaxation (48 atoms): 12 s on 4 vCPUs (AMD EPYC).", "VASP, BEEF-vdW relaxation (48 atoms, 12 k-points, 4 steps): 13 min on 32 vCPUs (AMD EPYC).", "VASP, BEEF-vdW single point with band energies (48 atoms, 16 k-points, bands at 51 k-points): 12 min on 32 vCPUs (Intel Xeon).", "Together these used 19 vCPU-hours."]}}